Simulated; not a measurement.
{"film": "amorphous Zn₂SiO₄", "guest": "Cu", "method": "Plane-wave PAW DFT in our DFT code, at Γ, in fixed periodic cells with one added atom of the guest. Many starts were proposed by a learned potential, and r²SCAN found every structure here, with a cutoff of 330 eV, coarse grids and a held total spin. Energies are single points at those structures, with a free spin and the program's search for lower electronic states, in r²SCAN, r²SCAN+rVV10 and PBEsol at 570 eV, and in HSE06 and DD-PBE0 at 510 eV. (The cutoffs are smooth, and the program's warnings quote their upper ends, 10% higher.) Another method may prefer another site, spin or path than r²SCAN's. DD-PBE0 is PBE0 with 1/ε∞ of exact exchange, here 0.32. A full shell with a wide gap was tested for a magnetic state only in r²SCAN. There is no spin–orbit coupling, and no thermal or zero-point term. A cell's highest filled and lowest empty Kohn–Sham levels are given where they lie at the guest, shifted for its images, which can put them outside the gap.", "cells": "The film is modelled by 5 periodic cells, with no surface, which were chosen from 8 for a low energy and a wide gap. They were quenched from the melt, with springs to keep hot anions from pairing: 5 by the learned potential NEP89, under 1 GPa, at a median of about 8 K/ps. The learned potential PET-MAD-S 1.6 then annealed each briefly and kept whichever of 320 or more local disturbances lowered it, and r²SCAN+rVV10 relaxed it to zero stress. This record uses 2 of them.", "check_against_measurements": "We found no measured energy of solution or charge level to check these against. Ten ions' bonds in silica, two silicate glasses and As₂Se₃ were a mean of 3.7% from those in X-ray absorption, and mostly too long, which missed our mark of 3%. The measured ions have compensating charges nearby, which these lack, and six are in a glass of another composition.", "known_errors": "Cells scatter by a median 0.14 eV, and in 10 trials another seed's first search moved the stablest energy by a mean of 0.15 eV (each about 6% of a typical one), and at worst by 0.65 eV. In cells four times as large, 9 energies at charge +1 moved by a mean of 0.02 eV (about 1%), 16 at +2 by 0.10 eV (2%), and 10 at higher charges by 0.25 eV (5%), and at worst by 0.53 eV. About a tenth of charged sites have a potential that is centred away from the guest, and can be further off. VASP's r²SCAN, at the same structures, differed from 21 energies of solution by a mean of 0.04 eV (1.5%). A search twice as hard found a site over 0.1 eV lower for 16 of 81 charges, and ended that much higher for 3. Real films have rarer and deeper sites, and other defects, than a few small cells do, and their density may differ.", "film_alone": {"atoms_in_a_cell": {"O": 64, "Si": 16, "Zn": 32}, "density_g_per_cm3": 4.56, "r²SCAN_permittivity_at_Γ_as_a_median_of_three_cells": {"static": 9.92, "optical": 3.15}, "gap_at_Γ_eV": {"r²SCAN": 2.85, "r²SCAN+rVV10": 2.79, "PBEsol": 2.27, "HSE06": 4.15, "DD-PBE0": 5.62}}, "definitions": "An energy of solution is that of moving one atom from its own crystal (fcc Cu, relaxed in each semilocal method on a dense mesh), or from the vacuum, to the lowest site found in a cell. Any electrons go to or from the middle of that method's gap. A real contact sets another Fermi level, and each eV higher adds the charge × 1 eV, so a negative energy needn't mean that the metal dissolves. A charge is the whole cell's, and needn't be the guest's oxidation state. Its images are corrected by Kumagai and Oba's scheme. Charges from −1 to +2 were tried. A learned potential relaxed over 100 starts in a cell, in its voids and its bonds, and at each charge r²SCAN relaxed the lowest few and some others. In cell 1 r²SCAN also started from low sites found there for Zn, Ga and Ag. In cell 2 r²SCAN also started from low sites found there for Ir, W and Ta. The guest replaces no atom, so a slow reaction with the film could end lower. A charge has values only if r²SCAN leaves no loose electron, hole or spin in the film in at least half of the cells, though the film's own bonds may take up or give a pair of electrons. A level under 0 or over the gap lies in a band. Two of the film's atoms count as bonded up to 0.33 Å over their covalent radii's sum, unless both are Si, Ge, B or P and they share two or more N, O or C neighbours. A bond is listed as broken or made only if their distance also changes by over 0.5 Å, and a metal's contacts with metals, Si or Ge aren't listed.", "stablest_charge_at_mid-gap": {"r²SCAN": "+1", "r²SCAN+rVV10": "+1", "PBEsol": "+1", "HSE06": "+2", "DD-PBE0": "+2"}, "its_mean_energy_of_solution_eV": {"from_its_crystal": {"r²SCAN": 0.05, "r²SCAN+rVV10": -0.05, "PBEsol": -0.01}, "from_the_free_atom": {"r²SCAN": -3.85, "r²SCAN+rVV10": -4.19, "PBEsol": -4.09, "HSE06": -3.55, "DD-PBE0": -3.91}}, "references'_moments_μB": {"the_free_atom": 1.0}, "mean_charge_levels_over_the_valence_edge_eV": {"r²SCAN": {"+2/+1": 1.27, "+1/−1": 2.49}, "r²SCAN+rVV10": {"+2/+1": 1.26, "+1/−1": 2.46}, "PBEsol": {"+2/+1": 0.97, "+1/−1": 2.19}, "HSE06": {"+2/+1": 2.29, "+1/−1": 3.52}, "DD-PBE0": {"+2/+1": 3.21, "+1/−1": 4.43}}, "methods_agree_on": {"the_stablest_charge": false, "the_sign_from_its_crystal": false, "the_sign_from_the_free_atom": true}, "by_charge": {"−1": {"mean_from_its_crystal_eV": {"r²SCAN": 2.17, "r²SCAN+rVV10": 2.08, "PBEsol": 2.1}, "mean_from_the_free_atom_eV": {"r²SCAN": -1.73, "r²SCAN+rVV10": -2.05, "PBEsol": -1.98, "HSE06": -0.43, "DD-PBE0": -0.27}, "r²SCAN_lowest_sites": {"cell 1": {"from_its_crystal_eV": 2.46, "charge_correction_in_that_eV": 0.2, "film's_bonds_changed": {"broken": {"Zn–O": 6}, "made": {"Zn–O": 4}}, "neighbours_Å": "O 1.95, O 2.00, Zn 2.30, Zn 2.55", "guest's_Bader_charge_e": 0.49, "cell's_moment_μB": 0, "highest_filled_level": {"over_the_film's_valence_edge_eV": 2.37, "share_on_the_guest": 0.53}, "atoms_within_3.6_Å_of_the_guest_xyz": "O -0.02 1.01 -1.67; O -1.35 -0.55 1.37; Zn 1.90 -0.66 1.12; Zn 1.68 -1.49 -1.21; O -0.25 2.34 1.51; Si -0.36 -0.11 -2.77; Si -2.69 -0.97 0.58; Zn -1.23 1.02 2.48; O -1.53 -1.17 -2.41; O 1.29 0.30 2.80; O -3.06 0.22 -0.47; O 0.43 -3.17 -0.85; O 1.00 -1.00 -3.00; O 2.66 1.81 0.94; O 1.81 -2.58 1.50; Zn -0.31 2.81 -2.07; O -2.56 -2.42 -0.13"}, "cell 2": {"from_its_crystal_eV": 1.89, "charge_correction_in_that_eV": 0.06, "film's_bonds_changed": {"broken": {"Zn–O": 14, "Si–O": 1}, "made": {"Zn–O": 12, "Si–O": 1}}, "neighbours_Å": "O 1.81, O 1.84, O 2.44, Zn 2.94", "guest's_Bader_charge_e": 0.66, "cell's_moment_μB": 0, "atoms_within_3.6_Å_of_the_guest_xyz": "O 1.01 -0.60 -1.37; O -0.48 0.97 1.49; O -2.18 0.09 -1.09; Zn 2.13 1.03 -1.10; Si -1.51 0.09 2.37; Zn 0.42 2.68 0.79; O -1.09 -1.47 2.22; Zn 1.01 -2.09 1.81; Si -2.19 1.72 -1.37; O 1.68 -0.30 2.63; O -1.84 2.56 -0.02; O 3.12 0.35 0.43; Si 0.80 -1.49 -2.71; O 1.36 2.78 -1.02; Si 2.65 0.80 1.91; O -1.07 2.11 -2.48; O 2.06 2.30 1.83; Zn -2.24 -1.58 -2.32"}}}, "+1": {"mean_from_its_crystal_eV": {"r²SCAN": 0.05, "r²SCAN+rVV10": -0.05, "PBEsol": -0.01}, "mean_from_the_free_atom_eV": {"r²SCAN": -3.85, "r²SCAN+rVV10": -4.19, "PBEsol": -4.09, "HSE06": -3.33, "DD-PBE0": -3.5}, "r²SCAN_lowest_sites": {"cell 1": {"from_its_crystal_eV": 0.24, "charge_correction_in_that_eV": 0.09, "film's_bonds_changed": {"broken": {"Zn–O": 6, "Si–O": 1}, "made": {"Zn–O": 5, "Si–O": 1}}, "neighbours_Å": "O 1.84, O 1.89, O 2.17", "guest's_Bader_charge_e": 0.69, "cell's_moment_μB": 0, "highest_filled_level": {"over_the_film's_valence_edge_eV": 1.23, "share_on_the_guest": 0.68}, "atoms_within_3.6_Å_of_the_guest_xyz": "O -1.48 0.98 -0.47; O 1.56 -1.07 0.11; O 1.21 1.62 0.78; Zn -1.32 -0.01 -2.12; Zn 2.44 0.68 -0.46; Zn -2.71 0.39 0.86; O -1.12 -2.66 -0.20; Si 1.71 -1.84 1.53; O 0.33 -2.58 1.98; O 0.16 -0.67 -3.24; Si 1.10 3.12 0.27; Zn -2.08 2.86 -0.43; O 2.16 -0.84 2.70"}, "cell 2": {"from_its_crystal_eV": -0.14, "charge_correction_in_that_eV": 0.11, "film's_bonds_changed": {"broken": {"Zn–O": 11, "Si–O": 1}, "made": {"Zn–O": 10, "Si–O": 1}}, "neighbours_Å": "O 1.80, O 1.84, O 2.48, Zn 2.98", "guest's_Bader_charge_e": 0.68, "cell's_moment_μB": 0, "highest_filled_level": {"over_the_film's_valence_edge_eV": 0.7, "share_on_the_guest": 0.69}, "atoms_within_3.6_Å_of_the_guest_xyz": "O 1.13 -0.71 -1.21; O -0.53 1.05 1.42; O -2.23 0.31 -1.03; Zn 2.24 0.96 -1.02; Zn 0.47 2.58 0.63; O -0.88 -1.40 2.31; Si -1.31 0.16 2.52; Zn 1.15 -1.99 1.89; Si 0.97 -1.62 -2.54; O 3.19 0.25 0.51; O 1.73 -0.23 2.74; Si -2.25 1.92 -1.37; O 1.45 2.71 -1.11; O -1.87 2.77 -0.03; Zn -2.18 -1.24 -2.38; O 2.06 2.20 1.72; Si 2.77 0.77 1.98; O -1.12 2.28 -2.48; O -0.45 -1.38 -3.25; Zn -1.46 -3.24 0.31"}}}, "+2": {"mean_from_its_crystal_eV": {"r²SCAN": 0.2, "r²SCAN+rVV10": 0.08, "PBEsol": 0.16}, "mean_from_the_free_atom_eV": {"r²SCAN": -3.7, "r²SCAN+rVV10": -4.06, "PBEsol": -3.92, "HSE06": -3.55, "DD-PBE0": -3.91}, "r²SCAN_lowest_sites": {"cell 1": {"from_its_crystal_eV": 0.5, "charge_correction_in_that_eV": 0.48, "film's_bonds_changed": {"broken": {"Zn–O": 7, "Si–O": 1}, "made": {"Zn–O": 5, "Si–O": 1}}, "neighbours_Å": "O 1.82, O 1.86, O 1.90", "guest's_Bader_charge_e": 1.16, "cell's_moment_μB": 1.0, "guest's_Hirshfeld_moment_μB": 0.65, "lowest_empty_level": {"over_the_film's_valence_edge_eV": 0.74, "share_on_the_guest": 0.63}, "atoms_within_3.6_Å_of_the_guest_xyz": "O -1.49 0.89 -0.54; O 1.55 -1.03 -0.01; O 1.03 1.53 0.44; O -1.09 -2.41 -0.28; Zn 2.50 0.66 -0.67; Zn -1.47 0.15 -2.33; Si 1.74 -1.82 1.41; Zn -2.88 0.44 0.70; O 0.35 -2.56 1.86; O 0.14 -0.60 -3.17; Si 1.02 3.10 0.04; O 2.15 -0.79 2.56; Si -2.67 -2.27 -0.65; Zn -2.10 2.86 -0.55"}, "cell 2": {"from_its_crystal_eV": -0.11, "charge_correction_in_that_eV": 0.45, "film's_bonds_changed": {"broken": {"Zn–O": 17, "Si–O": 1}, "made": {"Zn–O": 14, "Si–O": 2}}, "neighbours_Å": "O 1.84, O 1.89, O 1.97, O 2.16", "guest's_Bader_charge_e": 1.14, "cell's_moment_μB": 1.0, "guest's_Hirshfeld_moment_μB": 0.62, "highest_filled_level": {"over_the_film's_valence_edge_eV": -0.22, "share_on_the_guest": 0.29}, "lowest_empty_level": {"over_the_film's_valence_edge_eV": 1.51, "share_on_the_guest": 0.59}, "atoms_within_3.6_Å_of_the_guest_xyz": "O 1.69 -0.67 -0.28; O -1.80 0.56 -0.11; O 0.24 0.68 1.83; O -0.10 -0.86 -1.98; Zn -1.65 -1.75 -1.31; Si 1.51 -1.52 -1.80; Zn 2.67 1.01 -0.02; Si -1.80 2.20 -0.23; O -0.70 2.56 -1.36; Si -0.66 0.25 3.14; Zn 0.87 2.64 1.68; Zn -3.10 -0.13 1.19; O -1.29 2.89 1.17; O -0.82 -3.26 -0.44; O 1.94 2.80 0.02; Zn -0.96 -3.05 1.58"}}}}, "charges_with_no_value": {"0": "In r²SCAN an electron lies in the film, away from the guest, in most or all of the cells."}, "doubts": ["Some of these results are doubtful; see the notes after them."], "notes_on_the_results": {"doubts": ["At charge −1 in cell 2, in r²SCAN, r²SCAN+rVV10, PBEsol and HSE06, an electron lies in the film, away from the guest.", "At charge +1 in cell 2, the film ends 0.23 eV lower in r²SCAN once the guest is taken out again, and that gain isn't counted.", "At charge +2 in cell 2, a site that was lower only by the film's own settling was passed over."]}, "run_times": ["the guest's starting places, by geometry alone, 2 runs: 7 to 8 s each on 4 vCPUs (AMD EPYC).", "relaxations with a learned potential, and not DFT, 16 runs (113 atoms): 4 to 19 s each on one shared H100.", "relaxations at each charge, in r²SCAN at the searches' cutoff, in our DFT code, 2 runs (113 atoms): 68 to 71 s each on one H200.", "relaxations at each charge, in r²SCAN at the searches' cutoff, in our DFT code, 7 runs (113 atoms): 131 to 575 s each on 4 vCPUs (AMD EPYC, AMD EPYC 9755).", "single points in r²SCAN, then r²SCAN+rVV10, then PBEsol, with the search for lower states, in our DFT code, 8 runs (112 to 113 atoms): 65 to 251 s each on 8 vCPUs (AMD EPYC, AMD EPYC 9755).", "single points in HSE06, then DD-PBE0, with the search for lower states, in our DFT code, 5 runs (112 to 113 atoms): 13 to 34 s each on one H200.", "relaxations of the film with the guest taken out, in r²SCAN at the searches' cutoff, in our DFT code, 7 runs (112 atoms): 154 to 568 s each on 4 vCPUs (AMD EPYC, AMD EPYC 9755).", "single points in r²SCAN, with the search for lower states, in our DFT code, 6 runs (112 atoms): 56 to 220 s each on 8 vCPUs (AMD EPYC, AMD EPYC 9755).", "single points in HSE06, then DD-PBE0, with the search for lower states, in our DFT code, 3 runs (113 atoms): 18 to 30 s each on one H100.", "the free atom in r²SCAN, in our DFT code (1 atoms): 21 s on 8 vCPUs (AMD EPYC).", "the free atom in r²SCAN+rVV10, in our DFT code (1 atoms): 31 s on 8 vCPUs (AMD EPYC).", "the free atom in PBEsol, in our DFT code (1 atoms): 10 s on 8 vCPUs (AMD EPYC).", "the free atom in HSE06, in our DFT code (1 atoms): 35 s on 8 vCPUs (AMD EPYC).", "the free atom in DD-PBE0, in our DFT code (1 atoms): 64 s on 8 vCPUs (AMD EPYC).", "the guest's own crystal, relaxed in r²SCAN, in our DFT code (1 atoms): 8 s on 8 vCPUs (AMD EPYC).", "the guest's own crystal, relaxed in r²SCAN+rVV10, in our DFT code (1 atoms): 10 s on 8 vCPUs (AMD EPYC).", "the guest's own crystal, relaxed in PBEsol, in our DFT code (1 atoms): 7 s on 8 vCPUs (AMD EPYC)."]}